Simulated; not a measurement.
{"formula": "Zr2InN", "space_group": "P6_3/mmc", "property": "relaxed structure and formation energy", "method": {"name": "r²SCAN", "program": "dft", "known_error": "On compounds other than oxides and halides in our tests, it missed measured formation enthalpies by 0.06 eV per atom and volumes by 1.6% on average. Its competing phases and elements may have used one too. Put on one zero, their energies agreed within 0.13 meV per atom in nine of ten, but about one magnetic run in fifty ended in another state."}, "notes": ["A learned potential took the relaxation's first steps, and DFT finished it. No distortion of lower symmetry was looked for, except any that an order of spins or orbitals brings, so the crystal may be unstable against one.", "The hull is built from a list of measured and predicted phases of these elements, in the same method. Most of those were relaxed by a learned potential and then loosely by DFT, which in a few left the potential's cell as it was.", "In our tests the cohesive energies of 22 transition metals missed by 0.4 eV per atom on average, and a compound carries its elements' errors in proportion.", "The states at the Fermi level are averaged over about 0.1 eV.", "The formation energy is relative to ω-Zr (lower in r²SCAN than its usual form), tetragonal In and N₂ molecules.", "Our list of phases has no other structure of this formula, so none was compared."], "values": {"formation_energy_eV_per_atom": -1.223, "energy_above_hull_meV_per_atom": 0, "cohesive_energy_eV_per_atom": 5.87, "band_gap_eV": 0.0, "states_at_fermi_level_per_eV_per_atom": 0.4, "unenhanced_sommerfeld_coefficient_mJ_per_K2_per_mol_of_atoms": 0.95, "density_g_per_cm3": 7.4, "volume_Å3_per_atom": 17.47, "magnetic_order": "none", "dimensions_of_bonding": 3, "is_polar": false, "nearest_neighbours_Å": {"Zr–N": 2.27, "Zr–In": 3.12}, "neighbours": {"Zr": "3 N at 2.27 Å, 3 In at 3.12 Å and 9 Zr (3 at 3.14 and 6 at 3.29 Å)", "In": "6 Zr at 3.12 Å and 6 In at 3.29 Å [anticuboctahedron]", "N": "6 Zr at 2.27 Å [NZr₆ octahedron]"}, "lowest_mixture_of_other_formulas": [{"formula": "InZr4N3", "space_group": "P6_3/mmc", "share_of_atoms": 0.667, "formation_energy_eV_per_atom": -1.591, "structure_is_from": "OQMD"}, {"formula": "ZrIn", "space_group": "P4/mmm", "share_of_atoms": 0.333, "formation_energy_eV_per_atom": -0.434, "structure_is_from": "the Materials Project"}], "energy_above_that_mixture_meV_per_atom": -18}, "measured": ["Measured: density 7.53 g/cm³ (theoretical density from lattice parameters).", "Measured: density 7.53 g/cm³ (hexagonal, X-ray density)."], "structure": {"cell": {"a": 3.29, "c": 14.915}, "sites": [["Zr", "4f", "1/3", "2/3", 0.5839], ["In", "2c", "1/3", "2/3", 0.25], ["N", "2a", 0, 0, 0]], "relaxed_in": "r²SCAN", "before_relaxation": {"source": "a calculated one from the Materials Project", "space_group": "P6_3/mmc", "cell": {"a": 3.29, "c": 14.931}, "sites": [["Zr", "4f", "1/3", "2/3", 0.5838], ["In", "2c", "1/3", "2/3", 0.25], ["N", "2a", 0, 0, 0]]}}, "notes_on_the_results": {"notes": ["Through its 3 N, Zr shares edges with 3 Zr, and corners with 9 Zr (Zr–N–Zr 93 to 180°). That count leaves out In.", "The relaxed crystal is itself among the listed phases, one from the Materials Project, and the Materials Project or the COD lists a sample in its space group.", "No lower state came from starting with parallel spins."]}, "run_times": {"relaxation_and_ground_state": ["r²SCAN single point, 5 runs (8 atoms): from 6 s (363 k-points, light settings) to 10 s (900 k-points) on 4 vCPUs (AMD EPYC), summing to 41 s.", "r²SCAN relaxation (8 atoms, 363 k-points, 6 steps): 11 s on 4 vCPUs (AMD EPYC).", "r²SCAN relaxation (8 atoms, 900 k-points, 5 steps): 8 s on 16 vCPUs (AMD EPYC).", "r²SCAN single point with band energies (8 atoms, 432 k-points, bands at 150 k-points): 12 s on 4 vCPUs (AMD EPYC).", "Together these used 6.4 vCPU-minutes."]}}